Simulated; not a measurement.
{"material": "Ba₀.₅Pb₀.₅Sn₀.₅Ti₀.₅O₃/KNbO₃ on Ba₀.₅Pb₀.₅Sn₀.₅Ti₀.₅O₃(001)", "family": "junctions of perovskite oxides", "design": {"substrate": "Ba0.5Pb0.5Sn0.5Ti0.5O3", "face": "001", "first": "Ba0.5Pb0.5Sn0.5Ti0.5O3", "second": "KNbO3"}, "junction": "Ba₀.₅Pb₀.₅Sn₀.₅Ti₀.₅O₃/KNbO₃ on Ba₀.₅Pb₀.₅Sn₀.₅Ti₀.₅O₃(001)", "structure": "perovskite", "substrate": "Ba₀.₅Pb₀.₅Sn₀.₅Ti₀.₅O₃", "face": "(001)", "method": {"program": "dft", "version": "0.2.0 for most permittivities and relaxations of superlattices", "settings": "PAW at 520 eV. Each layer is relaxed in r²SCAN as a strained bulk crystal. Its band edges are those of a dielectric-dependent hybrid, which is PBE0 with its share of exact exchange set once to the inverse of the layer's electronic permittivity in r²SCAN. r²SCAN adds the shifts from a finer k-mesh and from spin–orbit coupling. The potentials at the atoms of an r²SCAN superlattice line up the two layers, whose middles are held while the interfaces relax, and the barriers are the mean of its two interfaces'."}, "check_against_measurements": {"summary": "The barrier for holes was compared with five measured junctions (Schafranek et al., 2011; Treske et al., 2015; Baniecki et al., 2017; Kim et al., 2019; Hoffmann et al., 2026), which are too few for a verdict. Two of the five are photoemission values that their authors think 0.3 and 0.4 eV too small, and two more junctions were left out since laboratories disagree. Its mean error was 0.58 eV in a value, more than the measured values' mean size of 0.34 eV, and 0.43 eV in a change between two junctions, which beats predicting no change (0.73 eV) only through one of the five. Two barriers calculated as 1.1 eV were measured as 0.16 and 0.30 eV, and one calculated as −0.54 eV as 0.15 eV. HSE06, which hadn't been chosen beforehand, did better on the same five, with 0.37 eV in a value and 0.16 eV in a change. The barrier for electrons did worse than predicting no change, with a mean error of 1.2 eV on six junctions, whose values were derived from valence offsets and gaps, or from tunnelling fits that their authors call underestimates (Kim et al., 2017 and 2019; Cho et al., 2021). Alloys and the gaps are unchecked.", "properties": {"barrier for holes": {"bar": "missed, with too few cases, an error in a change of 0.43 eV, against a bar of 0.35 and 0.73 for predicting no change, and an error in a value of 0.58 eV, against a bar of 0.17", "least_change_taken_as_resolved": "0.75 eV"}}, "failed": {"barrier for electrons": "an error in a change of 0.83 eV, against a bar of 0.13 and 0.27 for predicting no change"}}, "warnings": "An alloy is one small ordered cell, the interfaces are undoped, and the atoms don't vibrate. Whether a layer could be grown, or would relax its strain, separate or take another structure, is untested. Each bulk layer keeps a centre of inversion, so a ferroelectric is calculated unpolarised. The superlattice's free planes can polarise. In five junctions with a titanate, barring their moves in the plane changed the r²SCAN line-up by up to 0.05 eV. Relaxed in the DFT code's r²SCAN, eleven alloys' lattice constants lay from 0.1% below to 0.8% above the interpolated ones, so an alloy's strains can be out by that much. Two B cations in equal amounts are in rock-salt order, whose gap may be far from a random alloy's. The layers share an AO plane at one interface and a BO₂ plane at the other, and the barriers are the mean of the two. Those planes leave no charge even where the cations' valences differ, so any electron gas is left out.", "definitions": "The barrier for electrons is the second layer's conduction edge less the first's, and that for holes is the first's valence edge less the second's. Of the four methods, the last is the result, and the only one that the check against measurements speaks of. The substrate only sets the lattice in the plane. Strain is positive under tension, against a lattice that in an alloy is interpolated linearly between calculated ones.", "barriers_from_the_first_layer_into_the_second_eV": {"r²SCAN": {"electrons": -1.3, "holes": 0.048}, "HSE06": {"electrons": -1.523, "holes": 0.239}, "dielectric-dependent hybrid": {"electrons": -1.48, "holes": 0.146}, "that hybrid with spin–orbit coupling": {"electrons": -1.415, "holes": 0.151}}, "calculated_alignment": "staggered (type II)", "layers": [{"material": "Ba₀.₅Pb₀.₅Sn₀.₅Ti₀.₅O₃", "is_an_ordered_model_of_an_alloy": true, "strains_along_the_cell_vectors_in_the_plane_percent": [0.0, 0.0], "principal_strains_in_the_plane_percent": [-0.0, -0.0], "strain_along_the_growth_percent": 0.16, "mean_bonds_A": {"Sn–O": 2.064, "Ti–O": 1.972}, "mean_B_O_B_angles_degrees": {"in the plane": 178.8, "across the plane": 174.9}, "electronic_permittivity_r2scan": 5.54, "share_of_exact_exchange": 0.181, "orbitals_of_the_edges_r2scan": {"valence": {"O 2p": 0.738, "Sn 5p": 0.005, "Pb 6s": 0.252}, "conduction": {"O 2s": 0.037, "O 2p": 0.043, "Sn 5s": 0.012, "Ti 3d": 0.771, "Pb 6p": 0.133}}, "gap_eV": {"r²SCAN": 3.141, "HSE06": 4.048, "dielectric-dependent hybrid": 4.198, "that hybrid with spin–orbit coupling": 4.089}, "structure_before_relaxing_A": {"symbols": ["O", "O", "O", "O", "O", "O", "O", "O", "O", "O", "O", "O", "Sn", "Ti", "Ti", "Sn", "Ba", "Pb", "Ba", "Pb"], "cell": [[5.704, 0.0, 0.0], [0.0, 5.704, 0.0], [0.0, 0.0, 8.066]], "positions": [[1.2834, 1.5686, -0.201667], [4.1354, 1.2834, 0.201667], [1.5686, 4.4206, -0.201667], [4.4206, 4.1354, 0.201667], [0.285176, 0.0, 2.0165], [2.566824, 2.852, 2.0165], [1.2834, 1.5686, 4.234667], [4.1354, 1.2834, 3.831333], [1.5686, 4.4206, 4.234667], [4.4206, 4.1354, 3.831333], [-0.285176, 0.0, 6.0495], [3.137176, 2.852, 6.0495], [0.0, 0.0, 0.0], [2.852, 2.852, 0.0], [0.0, 0.0, 4.033], [2.852, 2.852, 4.033], [2.852, 0.0, 2.0165], [0.0, 2.852, 2.0165], [2.852, 0.0, 6.0495], [0.0, 2.852, 6.0495]]}, "structure_after_relaxing_A": {"symbols": ["O", "O", "O", "O", "O", "O", "O", "O", "O", "O", "O", "O", "Sn", "Ti", "Ti", "Sn", "Ba", "Pb", "Ba", "Pb"], "cell": [[5.704, 0.0, 0.0], [0.0, 5.704, 0.0], [0.025397, -0.025519, 8.078833]], "positions": [[1.484226, 1.434229, 8.075037], [4.256781, 1.470983, 0.032475], [1.472616, 4.207498, 8.046358], [4.245171, 4.244252, 0.003796], [0.034911, -0.091628, 2.063607], [2.773603, 2.874376, 1.975801], [1.404818, 1.380524, 4.035389], [4.335577, 1.391891, 4.006924], [1.39382, 4.28659, 4.071909], [4.324579, 4.297957, 4.043444], [5.694486, 0.066109, 6.015226], [2.955794, 2.804105, 6.103032], [-0.0, 0.0, 0.0], [2.852, 2.852, 0.0], [0.012699, -0.01276, 4.039417], [2.864699, 2.83924, 4.039417], [2.871235, 0.006585, 2.0197], [0.097229, 2.937015, 2.019718], [2.858162, -0.032104, 6.059133], [-0.071832, 2.741466, 6.059115]]}}, {"material": "KNbO₃", "is_an_ordered_model_of_an_alloy": false, "strains_along_the_cell_vectors_in_the_plane_percent": [0.92, 0.92], "principal_strains_in_the_plane_percent": [0.92, 0.92], "strain_along_the_growth_percent": -0.34, "mean_bonds_A": {"Nb–O": 2.008}, "mean_B_O_B_angles_degrees": {"in the plane": 180.0, "across the plane": 180.0}, "electronic_permittivity_r2scan": 5.78, "share_of_exact_exchange": 0.173, "orbitals_of_the_edges_r2scan": {"valence": {"O 2p": 1.0}, "conduction": {"Nb 4d": 1.0}}, "gap_eV": {"r²SCAN": 1.889, "HSE06": 2.764, "dielectric-dependent hybrid": 2.864, "that hybrid with spin–orbit coupling": 2.825}, "structure_before_relaxing_A": {"symbols": ["O", "O", "O", "O", "O", "O", "O", "O", "O", "O", "O", "O", "Nb", "Nb", "Nb", "Nb", "K", "K", "K", "K"], "cell": [[5.704, 0.0, 0.0], [0.0, 5.704, 0.0], [0.0, 0.0, 7.948205]], "positions": [[1.2834, 1.5686, -0.198733], [4.1354, 1.2834, 0.198733], [1.5686, 4.4206, -0.198733], [4.4206, 4.1354, 0.198733], [0.28516, 0.0, 1.987051], [2.56684, 2.852, 1.987051], [1.2834, 1.5686, 4.172836], [4.1354, 1.2834, 3.775369], [1.5686, 4.4206, 4.172836], [4.4206, 4.1354, 3.775369], [-0.28516, 0.0, 5.961154], [3.13716, 2.852, 5.961154], [0.0, 0.0, 0.0], [2.852, 2.852, 0.0], [0.0, 0.0, 3.974102], [2.852, 2.852, 3.974102], [2.852, 0.0, 1.987051], [0.0, 2.852, 1.987051], [2.852, 0.0, 5.961154], [0.0, 2.852, 5.961154]]}, "structure_after_relaxing_A": {"symbols": ["O", "O", "O", "O", "O", "O", "O", "O", "O", "O", "O", "O", "Nb", "Nb", "Nb", "Nb", "K", "K", "K", "K"], "cell": [[5.704, 0.0, 0.0], [0.0, 5.704, 0.0], [0.0, 0.0, 7.964822]], "positions": [[1.426035, 1.425976, 7.964505], [4.278035, 1.426024, 0.000317], [1.425965, 4.277976, 7.964505], [4.277965, 4.278024, 0.000317], [0.000498, -7.2e-05, 1.991206], [2.851502, 2.851928, 1.991206], [1.426035, 1.425976, 3.982728], [4.278035, 1.426024, 3.982094], [1.425965, 4.277976, 3.982728], [4.277965, 4.278024, 3.982094], [5.703502, 7.2e-05, 5.973617], [2.852498, 2.852072, 5.973617], [0.0, 0.0, 0.0], [2.852, 2.852, 0.0], [0.0, 0.0, 3.982411], [2.852, 2.852, 3.982411], [2.852015, -2.1e-05, 1.991206], [-1.5e-05, 2.851979, 1.991206], [2.851985, 2.1e-05, 5.973617], [1.5e-05, 2.852021, 5.973617]]}}], "superlattice": {"thicknesses_A": {"Ba₀.₅Pb₀.₅Sn₀.₅Ti₀.₅O₃": 22.2, "KNbO₃": 25.9}, "atoms_held": [1, 3, 6, 8, 11, 14, 17, 20, 23, 26, 29, 31, 34, 36, 39, 42, 45, 48, 51, 53, 56, 59, 63, 66, 70, 73, 76, 79, 82, 85, 89, 92, 95, 98, 102, 105, 108, 111, 115, 118], "structure_before_relaxing_A": {"symbols": ["O", "O", "O", "O", "O", "O", "O", "O", "O", "O", "O", "O", "O", "O", "O", "O", "O", "O", "O", "O", "O", "O", "O", "O", "O", "O", "O", "O", "O", "O", "O", "O", "O", "Sn", "Sn", "Sn", "Ti", "Ti", "Ti", "Ti", "Ti", "Sn", "Sn", "Sn", "Ba", "Ba", "Ba", "Pb", "Pb", "Pb", "Ba", "Ba", "Pb", "Pb", "Pb", "O", "O", "O", "O", "O", "O", "O", "O", "O", "O", "O", "O", "O", "O", "O", "O", "O", "O", "O", "O", "O", "O", "O", "O", "O", "O", "O", "O", "O", "O", "O", "O", "O", "O", "O", "O", "O", "O", "O", "Nb", "Nb", "Nb", "Nb", "Nb", "Nb", "Nb", "Nb", "Nb", "Nb", "Nb", "Nb", "Nb", "K", "K", "K", "K", "K", "K", "K", "K", "K", "K", "K", "K", "K"], "cell": [[5.704, 0.0, 0.0], [0.0, 5.704, 0.0], [0.069842, -0.070177, 48.102462]], "positions": [[1.528671, 1.389571, 48.098666], [1.484226, 1.434229, 8.075037], [1.509623, 1.40871, 16.15387], [4.282178, 1.445464, 8.111308], [4.307575, 1.419945, 16.190141], [1.517061, 4.16284, 48.069987], [1.472616, 4.207498, 8.046358], [1.498013, 4.181979, 16.125191], [4.270568, 4.218733, 8.082629], [4.295965, 4.193214, 16.161462], [0.034911, 5.612372, 2.063607], [0.060308, 5.586853, 10.14244], [0.085705, 5.561334, 18.221273], [2.773603, 2.874376, 1.975801], [2.799, 2.848857, 10.054634], [2.824397, 2.823338, 18.133467], [1.404818, 1.380524, 4.035389], [1.430215, 1.355005, 12.114222], [1.455612, 1.329486, 20.193055], [4.335577, 1.391891, 4.006924], [4.360974, 1.366372, 12.085757], [4.386371, 1.340853, 20.16459], [1.39382, 4.28659, 4.071909], [1.419217, 4.261071, 12.150742], [1.444614, 4.235552, 20.229575], [4.324579, 4.297957, 4.043444], [4.349976, 4.272438, 12.122277], [4.375373, 4.246919, 20.20111], [5.694486, 0.066109, 6.015226], [5.719883, 0.04059, 14.094059], [2.955794, 2.804105, 6.103032], [2.981191, 2.778586, 14.181865], [3.006588, 2.753067, 22.260698], [-0.0, 0.0, -0.0], [0.025397, 5.678481, 8.078833], [0.050794, 5.652962, 16.157666], [2.877397, 2.826481, 8.078833], [2.902794, 2.800962, 16.157666], [0.012699, 5.69124, 4.039417], [0.038096, 5.665721, 12.11825], [0.063493, 5.640202, 20.197083], [2.864699, 2.83924, 4.039417], [2.890096, 2.813721, 12.11825], [2.915493, 2.788202, 20.197083], [2.871235, 0.006585, 2.0197], [2.896632, 5.685066, 10.098533], [2.922029, 5.659547, 18.177366], [0.097229, 2.937015, 2.019718], [0.122626, 2.911496, 10.098551], [0.148023, 2.885977, 18.177384], [2.858162, 5.671896, 6.059133], [2.883559, 5.646377, 14.137966], [5.632168, 2.741466, 6.059115], [5.657565, 2.715947, 14.137948], [5.682962, 2.690428, 22.216781], [1.495877, 1.355799, 24.207679], [1.495877, 1.355799, 32.172501], [1.495877, 1.355799, 40.137323], [4.347877, 1.355847, 24.208313], [4.347877, 1.355847, 32.173135], [4.347877, 1.355847, 40.137957], [4.278035, 1.426024, 0.000317], [1.495807, 4.207799, 24.207679], [1.495807, 4.207799, 32.172501], [1.495807, 4.207799, 40.137323], [4.347807, 4.207847, 24.208313], [4.347807, 4.207847, 32.173135], [4.347807, 4.207847, 40.137957], [4.277965, 4.278024, 0.000317], [0.07034, 5.633751, 26.199202], [0.07034, 5.633751, 34.164024], [0.07034, 5.633751, 42.128846], [2.921344, 2.781751, 26.199202], [2.921344, 2.781751, 34.164024], [2.921344, 2.781751, 42.128846], [1.495877, 1.355799, 28.190724], [1.495877, 1.355799, 36.155546], [1.495877, 1.355799, 44.120368], [4.347877, 1.355847, 28.19009], [4.347877, 1.355847, 36.154912], [4.347877, 1.355847, 44.119734], [1.495807, 4.207799, 28.190724], [1.495807, 4.207799, 36.155546], [1.495807, 4.207799, 44.120368], [4.347807, 4.207847, 28.19009], [4.347807, 4.207847, 36.154912], [4.347807, 4.207847, 44.119734], [0.069344, 5.633895, 22.216791], [0.069344, 5.633895, 30.181613], [0.069344, 5.633895, 38.146435], [0.069344, 5.633895, 46.111257], [2.92234, 2.781895, 30.181613], [2.92234, 2.781895, 38.146435], [2.92234, 2.781895, 46.111257], [0.069842, 5.633823, 24.207996], [0.069842, 5.633823, 32.172818], [0.069842, 5.633823, 40.13764], [2.921842, 2.781823, 24.207996], [2.921842, 2.781823, 32.172818], [2.921842, 2.781823, 40.13764], [2.852, 2.852, -0.0], [0.069842, 5.633823, 28.190407], [0.069842, 5.633823, 36.155229], [0.069842, 5.633823, 44.120051], [2.921842, 2.781823, 28.190407], [2.921842, 2.781823, 36.155229], [2.921842, 2.781823, 44.120051], [2.921857, 5.633802, 26.199202], [2.921857, 5.633802, 34.164024], [2.921857, 5.633802, 42.128846], [0.069827, 2.781802, 26.199202], [0.069827, 2.781802, 34.164024], [0.069827, 2.781802, 42.128846], [2.921827, 5.633844, 22.216791], [2.921827, 5.633844, 30.181613], [2.921827, 5.633844, 38.146435], [2.921827, 5.633844, 46.111257], [0.069857, 2.781844, 30.181613], [0.069857, 2.781844, 38.146435], [0.069857, 2.781844, 46.111257]]}, "structure_after_relaxing_A": {"symbols": ["O", "O", "O", "O", "O", "O", "O", "O", "O", "O", "O", "O", "O", "O", "O", "O", "O", "O", "O", "O", "O", "O", "O", "O", "O", "O", "O", "O", "O", "O", "O", "O", "O", "Sn", "Sn", "Sn", "Ti", "Ti", "Ti", "Ti", "Ti", "Sn", "Sn", "Sn", "Ba", "Ba", "Ba", "Pb", "Pb", "Pb", "Ba", "Ba", "Pb", "Pb", "Pb", "O", "O", "O", "O", "O", "O", "O", "O", "O", "O", "O", "O", "O", "O", "O", "O", "O", "O", "O", "O", "O", "O", "O", "O", "O", "O", "O", "O", "O", "O", "O", "O", "O", "O", "O", "O", "O", "O", "O", "Nb", "Nb", "Nb", "Nb", "Nb", "Nb", "Nb", "Nb", "Nb", "Nb", "Nb", "Nb", "Nb", "K", "K", "K", "K", "K", "K", "K", "K", "K", "K", "K", "K", "K"], "cell": [[5.704, 0.0, 0.0], [0.0, 5.704, 0.0], [0.069842, -0.070177, 48.102462]], "positions": [[1.543387, 1.354349, 48.144816], [1.484226, 1.434229, 8.075037], [1.537229, 1.396847, 16.157816], [4.282178, 1.445464, 8.111308], [4.357803, 1.446038, 16.189769], [1.52629, 4.151801, 48.172222], [1.472616, 4.207498, 8.046358], [1.527513, 4.198945, 16.134218], [4.270568, 4.218733, 8.082629], [4.290053, 4.209678, 16.144245], [0.020349, 5.572111, 2.081072], [0.060308, 5.586853, 10.14244], [0.049523, 5.760285, 18.228857], [2.857132, 2.812186, 2.017581], [2.799, 2.848857, 10.054634], [2.96501, 2.810947, 18.137324], [1.421251, 1.314375, 4.07326], [1.430215, 1.355005, 12.114222], [1.389864, 1.419712, 20.211895], [4.314943, 1.313351, 4.059048], [4.360974, 1.366372, 12.085757], [4.403122, 1.443979, 20.189388], [1.3818, 4.217091, 4.055511], [1.419217, 4.261071, 12.150742], [1.443774, 4.304981, 20.197987], [4.358365, 4.213918, 4.041241], [4.349976, 4.272438, 12.122277], [4.364781, 4.292383, 20.191922], [5.70845, -0.151969, 6.019558], [5.719883, 0.04059, 14.094059], [2.904878, 2.821512, 6.112939], [2.981191, 2.778586, 14.181865], [3.004803, 2.810322, 22.258846], [0.009081, -0.003188, -0.015377], [0.025397, 5.678481, 8.078833], [0.04775, 5.624113, 16.156112], [2.877397, 2.826481, 8.078833], [2.860728, 2.81742, 16.159702], [0.016125, 5.756139, 4.046293], [0.038096, 5.665721, 12.11825], [0.058613, 5.549264, 20.205126], [2.867274, 2.813701, 4.061773], [2.890096, 2.813721, 12.11825], [2.865007, 2.814057, 20.203803], [2.865778, -0.020001, 2.030791], [2.896632, 5.685066, 10.098533], [2.892192, 5.653411, 18.194661], [0.016763, 3.072162, 2.10419], [0.122626, 2.911496, 10.098551], [-0.096523, 2.578749, 18.175157], [2.870411, 5.687817, 6.078924], [2.883559, 5.646377, 14.137966], [5.701392, 3.027548, 6.058426], [5.657565, 2.715947, 14.137948], [5.632269, 2.556209, 22.00219], [1.522058, 1.387667, 24.20153], [1.495877, 1.355799, 32.172501], [1.461456, 1.346017, 40.131912], [4.392231, 1.380094, 24.206728], [4.347877, 1.355847, 32.173135], [4.309363, 1.362814, 40.131763], [4.246943, 1.41976, 0.044774], [1.518357, 4.229726, 24.200131], [1.495807, 4.207799, 32.172501], [1.461738, 4.211212, 40.132371], [4.374968, 4.23745, 24.216288], [4.347807, 4.207847, 32.173135], [4.3096, 4.193611, 40.133487], [4.269558, 4.221831, 0.076], [0.061948, 5.649317, 26.199403], [0.07034, 5.633751, 34.164024], [0.071535, 5.628938, 42.114004], [2.911438, 2.799617, 26.195199], [2.921344, 2.781751, 34.164024], [2.920009, 2.773143, 42.118511], [1.456409, 1.355843, 28.190979], [1.495877, 1.355799, 36.155546], [1.538211, 1.359653, 44.104582], [4.3057, 1.377049, 28.188271], [4.347877, 1.355847, 36.154912], [4.378813, 1.340242, 44.102161], [1.456497, 4.227271, 28.189017], [1.495807, 4.207799, 36.155546], [1.537279, 4.182565, 44.09969], [4.306558, 4.206423, 28.191332], [4.347807, 4.207847, 36.154912], [4.379149, 4.202158, 44.096691], [0.047092, 5.73505, 22.213517], [0.049735, 5.639229, 30.182357], [0.069344, 5.633895, 38.146435], [0.096235, 5.614239, 46.051216], [2.902662, 2.787459, 30.181531], [2.92234, 2.781895, 38.146435], [2.946058, 2.776261, 46.110815], [-0.075436, 5.620493, 24.191634], [0.069842, 5.633823, 32.172818], [0.217375, 5.630614, 40.14667], [2.766467, 2.794069, 24.214373], [2.921842, 2.781823, 32.172818], [3.066251, 2.778286, 40.119812], [2.85981, 2.815304, -0.055841], [0.215523, 5.643543, 28.182962], [0.069842, 5.633823, 36.155229], [-0.078048, 5.622897, 44.128986], [3.065866, 2.792544, 28.195529], [2.921842, 2.781823, 36.155229], [2.781456, 2.771085, 44.072386], [2.921603, 5.650752, 26.200821], [2.921857, 5.633802, 34.164024], [2.926033, 5.626543, 42.116931], [0.062468, 2.787394, 26.200309], [0.069827, 2.781802, 34.164024], [0.067685, 2.77465, 42.116851], [2.860236, 5.648425, 22.178653], [2.954931, 5.639321, 30.197008], [2.921827, 5.633844, 38.146435], [2.885283, 5.612166, 46.092448], [0.103696, 2.786889, 30.196572], [0.069857, 2.781844, 38.146435], [0.04136, 2.772393, 46.109077]]}}, "run_times": ["r²SCAN relaxation of a strained layer in the DFT code, 4 runs (20 atoms): 17 to 158 s each on 16 vCPUs (AMD EPYC, Intel Xeon).", "r²SCAN bands and permittivity of a strained layer in the DFT code, 2 runs (20 atoms): 71 to 108 s each on 16 vCPUs (AMD EPYC).", "r²SCAN, HSE06, dielectric-dependent hybrid and spin–orbit levels of a strained layer in the DFT code, 2 runs (20 atoms): 80 to 207 s each on 16 vCPUs (AMD EPYC).", "r²SCAN relaxation of the superlattice (120 atoms): 324 s on 16 vCPUs (AMD EPYC)."]}